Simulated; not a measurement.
{"formula": "Y8NTe3S3", "space_group": "R-3m", "property": "Bader charges", "method": {"name": "r²SCAN+rVV10, with Bader's analysis of the density", "program": "our DFT code", "known_error": "In our tests on over 100 crystals, our DFT code's and VASP's mean charges of an element differed by 0.01 e in the median, and by about 0.3 e at most, in perchlorates, where our DFT code's match a calculation with all the electrons."}, "notes": ["Sites are numbered by element in the order of the structure's list, and are given only where an element's atoms differ by 0.05 e or more.", "A Bader charge is not an oxidation state: in a salt it's usually smaller, and in an alloy it also counts how the atoms share the space.", "Our own script averages the atoms' charges, and gives any maximum of the density on a bond between two like atoms of a non-metal or metalloid to those atoms.", "Electrons between the atoms, as in an electride, count as an atom's unless the density has a maximum there.", "The values leave out spin–orbit coupling."], "values": {"mean_charges_e": {"Y": 1.58, "N": -2.16, "Te": -1.56, "S": -1.92}, "charges_of_unlike_sites_e": {"Y1": 1.7, "Y2": 1.54}, "mean_basin_volumes_Å3": {"Y": 18.3, "N": 18.2, "Te": 40.9, "S": 29.6}}, "structure": {"cell": {"a": 7.923, "c": 20.756}, "sites": [["Y", "6c", 0, 0, 0.2665], ["Y", "18h", 0.1519, 0.8481, 0.0645], ["N", "3a", 0, 0, 0], ["Te", "9d", 0.5, 0, 0.5], ["S", "9e", 0.5, 0, 0]], "relaxed_in": "r²SCAN+rVV10", "starting_structure": "a calculated one from the Alexandria database"}, "ground_state": {"method": "r²SCAN+rVV10", "program": "our DFT code", "energy_above_hull_meV_per_atom": 123, "magnetic_order": "none"}, "run_times": {"this_property": ["Our DFT code, r²SCAN+rVV10 single point with Bader charges (15 atoms, 320 k-points): 22 s on 16 vCPUs (Intel Xeon)."]}}